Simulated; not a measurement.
{"formula": "BiNbO4", "space_group": "C2/c", "property": "effective masses", "method": {"name": "r²SCAN without spin–orbit coupling or phonons, as the bare bands' conductivity masses, averaged over each edge's carriers at 300 K", "program": "The DFT code and BoltzTraP2 26.3.1", "known_error": "Without spin–orbit coupling, masses in compounds of Tl, Pb, Bi, Po or At can be far off, and in our tests on two lead chalcogenides were about four times the measured ones or more."}, "notes": ["A carrier's mass is the harmonic mean over directions.", "The distance to the next band is the least at one k-point, among the states within 0.1 eV of the edge.", "Spin–orbit coupling on its heavy atoms can change the masses markedly.", "Coordinates of k are in the reciprocal axes of the conventional cell.", "The remaining notes are on the crystal's structure and ground state.", "With spin–orbit coupling a gap in r²SCAN is usually too narrow, so it needn't be nearer the real one than the gap without."], "caution": "The crystal's structure or ground state is in some doubt; see the notes after the results.", "values": {"electron_mass_mₑ": 1.5, "electron_masses_by_direction_mₑ": {"at 11° from a": 1.2, "at 11° from the normal to the ab plane": 1.4, "along b": 2.5}, "electron_density_of_states_mass_mₑ": 2.4, "effective_density_of_conduction_states_at_300_K_per_cm3": 9.4e+19, "conduction_bottom_at": "near k = (0.39, 1, −0.39)", "distance_to_the_next_conduction_band_eV": 0.67, "hole_mass_mₑ": 1.3, "hole_masses_by_direction_mₑ": {"at 8° from the normal to the bc plane": 0.68, "along b": 1.2, "at 8° from c": 13}, "hole_density_of_states_mass_mₑ": 3.4, "effective_density_of_valence_states_at_300_K_per_cm3": 1.6e+20, "valence_top_at": "near k = (0.47, 0, 0.19)", "distance_to_the_next_valence_band_eV": 0.46}, "structure": {"cell": {"a": 5.886, "b": 12.824, "c": 5.3, "beta": 111.46}, "sites": [["Bi", "4e", 0, 0.1684, 0.25], ["Nb", "4e", 0, 0.4293, 0.25], ["O", "8f", 0.1922, 0.4546, 0.6443], ["O", "8f", 0.2369, 0.3234, 0.2764]], "relaxed_in": "r²SCAN", "starting_structure": "a calculated one from the Alexandria database"}, "ground_state": {"method": "r²SCAN", "program": "dft", "energy_above_hull_meV_per_atom": 138, "magnetic_order": "none"}, "notes_on_the_results": {"notes": ["The remaining notes are on the crystal's structure and ground state.", "The crystal lies 138 meV per atom above another structure of this formula, a measured one (COD 1532718) in space group Pnna.", "Without spin–orbit coupling, a wide gap in r²SCAN of an oxide of Bi is typically within about 10% of the measured edge of absorption."]}, "run_times": {"this_property": ["r²SCAN single point with band energies, 5 runs (12 atoms, 48 k-points): from 6 s (bands at 107 k-points) to 16 s (bands at 283 k-points) on 16 vCPUs (AMD EPYC), summing to 62 s.", "r²SCAN single point with band energies (12 atoms, 48 k-points, bands at 1 k-point): 7 s on 4 vCPUs (AMD EPYC).", "BoltzTraP2, band interpolation and Boltzmann transport (12 atoms, 4 bands, 612 irreducible k-points): 8 s on 4 vCPUs (AMD EPYC).", "Together these used 18 vCPU-minutes."]}}